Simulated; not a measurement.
{"formula": "C12H20N6O2", "space_group": "P-1", "property": "band gap under pressure", "method": {"name": "r²SCAN+rVV10, from cells of slightly less and more volume with the shape and atoms relaxed, at 0 K", "program": "dft", "known_error": "In our tests of r²SCAN on nine mostly stiff crystals without moments, the gap's dE/d ln V was on average 1.0 eV from the measured one and its dE/dP 7 meV per GPa, though a soft crystal's error per GPa can be many times that."}, "notes": ["Its molecules, chains or layers are only weakly bound to one another, so the modulus, and any slope per GPa, is rough.", "The remaining notes are on the crystal's structure and ground state.", "In a crystal of molecules, the gap in r²SCAN+rVV10 was typically 35 to 45% narrower than by G₀W₀ in our tests."], "caution": "Some of these results are doubtful; see the notes after them.", "values": {"gap_slope_with_pressure_meV_per_GPa": -92.9, "gap_slope_with_log_volume_eV": 1.16, "least_direct_gap_slope_with_log_volume_eV": 0.57, "hydrostatic_bulk_modulus_GPa": 12.4}, "structure": {"cell": {"a": 6.296, "b": 7.164, "c": 7.663, "alpha": 93.66, "beta": 109.47, "gamma": 94.28}, "sites": [["C", "2i", 0.0316, 0.255, 0.4711], ["C", "2i", 0.1543, 0.8137, 0.8801], ["C", "2i", 0.2319, 0.6317, 0.9615], ["C", "2i", 0.2499, 0.3463, 0.4712], ["C", "2i", 0.3151, 0.895, 0.6342], ["C", "2i", 0.4703, 0.5967, 0.9692], ["H", "2i", -0.0135, 0.8359, 0.8854], ["H", "2i", 0.113, 0.5127, 0.8807], ["H", "2i", 0.2294, 0.4829, 0.4151], ["H", "2i", 0.2225, 0.638, 0.102], ["H", "2i", 0.2727, 0.9338, 0.9571], ["H", "2i", 0.3179, 0.913, 0.3605], ["H", "2i", 0.32, 0.2591, 0.3859], ["H", "2i", 0.3681, 0.3652, 0.6135], ["H", "2i", 0.4066, 0.2934, 0.9373], ["H", "2i", 0.4857, 0.6079, 0.8317], ["O", "2i", 0.5005, 0.0234, 0.2626], ["N", "2i", 0.0183, 0.774, 0.3798], ["N", "2i", 0.1434, 0.8143, 0.6874], ["N", "2i", 0.2348, 0.8636, 0.4464]], "relaxed_in": "r²SCAN+rVV10", "starting_structure": "a measured one from the Crystallography Open Database"}, "ground_state": {"method": "r²SCAN+rVV10", "program": "dft", "energy_above_hull_meV_per_atom": 142, "band_gap_eV": 4.58, "magnetic_order": "none"}, "notes_on_the_results": {"notes": ["With 2% less and more volume (steps of 0.02 in ln V), and the shape and atoms relaxed, the pressure changes by +0.27 and −0.23 GPa, which is a bulk modulus of 12.4 GPa. Each 1% of volume changes a by 0.22%, b by 0.31% and c by 0.53%, and the angles too.", "The r²SCAN+rVV10 gap changes by −23 meV when squeezed and by +23 meV when stretched, so dE/d ln V is 1.16 eV and dE/dP is −92.9 meV per GPa.", "The least direct gap changes by −11 meV when squeezed and by +12 meV when stretched, so its dE/d ln V is 0.57 eV and its dE/dP is −45.7 meV per GPa.", "A slope of under 1 eV in the volume is within the method's error, so even its sign is unsure."]}, "run_times": {"this_property": ["r²SCAN+rVV10 relaxation in a fixed cell, 11 runs (40 atoms, 144 k-points): from 14 s (1 step) to 1.8 min (10 steps) on 16 vCPUs, summing to 7.8 min.", "r²SCAN+rVV10 single point with band energies, 3 runs (40 atoms, 36 k-points): from 4 s (bands at 37 k-points) to 9 s (bands at 95 k-points) on 16 vCPUs (AMD EPYC), summing to 20 s.", "Together these used 2.2 vCPU-hours."]}}